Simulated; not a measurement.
{"formula": "Ag6SiO4(SeO4)", "space_group": "I4_1/amd", "property": "point defect", "of": {"defect": "Al on Si's site"}, "method": {"name": "r²SCAN supercell at one k-point, searched from several starting structures in PBEsol, corrected for its size, and set against HSE06's band edges", "program": "VASP 6.6.1, with our DFT code for the band edges and the permittivity, and pydefect 0.10.1 for the correction", "known_error": "Twenty-four acceptors' levels were 0.26 eV from measured ones on average, and mostly too deep; formation energies were 0.5 eV off for Schottky and Frenkel pairs, nearly all in halides, and a like calculation of neutral oxygen vacancies was 0.8 eV off; those tests had no host whose gap r²SCAN closes."}, "notes": ["Charges from +1 to −1 were calculated, in a supercell of 64 atoms whose images lie 9.9 Å apart. There, at one mean-value k-point, away from Γ, VASP relaxed eight defect structures with PBEsol, and then, with r²SCAN, the best at each charge that the defect held. A relaxation stops, often at its first step in the second functional, once it is predicted to gain under 4 meV more in the first or 8 meV in the second, and that gain is counted. One that runs out of steps may have up to 50 meV left. The size correction (after Kumagai and Oba) uses a static permittivity of 8.2 to 9.0 by axis, from our DFT code's perturbation theory with r²SCAN. That functional gives this crystal next to no gap, so the permittivity is a rough one, from a coarse k-mesh that avoids the points of high symmetry.", "The remaining notes are on the crystal's structure and ground state.", "r²SCAN puts Cu's and Ag's filled d levels too high, so such a compound's gap is typically 0.8 to 1.5 eV too narrow, and can close."], "caution": "Some of these results are doubtful; see the notes after them.", "values": {"host_band_gap_eV": 0.81, "stable_charges": [0, -1], "transition_levels": [{"charges": "0/-1", "above_valence_band_eV": 0.19, "below_conduction_band_eV": 0.62, "kind": "probably a shallow acceptor"}], "formation_energy_with_fermi_level_at_valence_band_top_eV": {"0": 1.5, "-1": 1.7}, "formation_energy_with_fermi_level_in_mid_gap_eV": 1.29, "growth_for_these_energies": {"chemical_potentials_from_elements_at_0_K_eV": {"Al": -7.77, "Si": -8.12}, "in_equilibrium_with": ["solid Ag₃O from the Materials Project", "solid SiO₂ from the Materials Project", "solid AgAlO₂ from the Materials Project", "solid Ag₂SeO₃ from the Materials Project"]}, "unpaired_electrons": {"0": 1, "-1": 0}}, "structure": {"origin_choice": 2, "cell": {"a": 7.024, "c": 18.122}, "sites": [["Ag", "8e", 0, 0.25, 0.111], ["Ag", "16f", 0.2022, 0, 0], ["Si", "4a", 0, 0.75, 0.125], ["Se", "4b", 0, 0.25, 0.375], ["O", "16h", 0, 0.057, 0.4268], ["O", "16h", 0, 0.0577, 0.8231]], "relaxed_in": "r²SCAN", "starting_structure": "a guess, made by putting other elements into another crystal's structure, and relaxing or resizing it with learned potentials"}, "ground_state": {"method": "r²SCAN", "program": "our DFT code", "energy_above_hull_meV_per_atom": 0, "magnetic_order": "none"}, "notes_on_the_results": {"notes": ["Aligned by the mean electrostatic potential, HSE06's valence-band top lies 0.68 eV below r²SCAN's, and its conduction-band bottom 0.12 eV above r²SCAN's, whose gap is 0.01 eV with the supercell's settings. Since its bands meet or nearly do, r²SCAN's edges needn't be the same states as HSE06's, so whatever rests on them is rough. Unless it is said below, a deep level stays put while those edges move, so its depth changes by that edge's shift.", "At a charge of 0 the hole has a wide orbital made of the band's own states, so that hole's energy is counted from the valence-band top, and moves with it from r²SCAN to HSE06.", "At a charge of −1, it has 4 O at 1.77 Å, where Si had 4 O at 1.65 Å. At a charge of 0, with one unpaired electron, it has 4 O at 1.77 Å, where Si had 4 O at 1.65 Å.", "By these energies the crystal can't form from O₂ at 1000 K and 1 bar (−1.10 eV for O), so the growth that needs the least of that gas is taken, whether or not it is the best.", "The following capture's numbers are only for information, and aren't settled, since a carrier has a wide orbital, which so small a cell confines. At a charge of 0 the defect can capture an electron from the conduction-band bottom, which frees 0.62 eV. The atoms then move, by 0.7 amu^½ Å in mass-weighted distance, and give 0.16 eV to phonons, so the emission peaks at 0.46 eV. Of that relaxation, 0.13 eV is the correction for the cell's size, mostly for the ions' polarisation beyond it. The motion and its forces are only those within the cell. They relax too little within the cell for the phonons' energy to be told from noise, but by a classical estimate the band is 0.21 eV wide at half its height at 300 K. As it came, that energy is 57 meV, for a Huang–Rhys factor of 2.8, which is only for information. The two states' parabolas cross 0.33 eV up, which is the classical barrier to capture without light. Any error in HSE06's gap passes into these energies.", "Not every starting structure settled in the search for a distortion that traps a hole at a charge of −1, so a lower state at a charge of 0 may have been missed.", "The level (0/−1) is probably shallow, since nearly all of its depth is the correction for the cell's size. Only the nearest neighbours are listed, so longer bonds may be left out."]}, "run_times": {"this_property": ["Our DFT code, r²SCAN single point (32 atoms, 32 k-points): 19 s on 4 vCPUs (AMD EPYC).", "Our DFT code, HSE06 single point, 2 runs (32 atoms, 32 k-points): 2.8 to 3.0 min each on 16 vCPUs (AMD EPYC).", "Our DFT code, HSE06 single point with band energies (32 atoms, 32 k-points, bands at 3 k-points): 2.7 min on 32 vCPUs (AMD EPYC).", "Our DFT code, r²SCAN single point with band energies (32 atoms, 75 k-points, bands at 4 k-points): 11 s on 16 vCPUs (AMD EPYC).", "Our DFT code, r²SCAN DFPT permittivity and Born charges with their ground state (32 atoms, 3×3×3 k-mesh): 12 min on 16 vCPUs (AMD EPYC).", "Our DFT code, r²SCAN DFPT Γ-point phonons with their ground state (32 atoms, 3×3×3 k-mesh): 43 min on 16 vCPUs (AMD EPYC).", "pydefect, finite-size charge corrections, 9 runs: 2 to 3 s each on 4 vCPUs (AMD EPYC), summing to 22 s.", "Its runs, timed or not, include those on the perfect crystal, and any on an element, but not those behind its hull of competing phases."]}}